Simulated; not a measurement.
{"formula": "Rb2TlBiO4", "space_group": "I-4", "property": "orbital make-up of the electronic states", "method": {"name": "r²SCAN, with Löwdin's projections of the states", "program": "our DFT code", "known_error": "In our tests on 61 crystals, our DFT code and VASP agreed within 0.05 eV on a centre and 1 point on a share nine times in ten, but another choice of orbitals often changes a share by 10 to 60% of itself, and typically moves a centre by 0.1 eV, or by 0.3 for an early metal's d and 0.7 for a metal's p."}, "notes": ["Our DFT code projects the states on free atoms' orbitals, made orthogonal by Löwdin's method, and our own script averages over energy, so counts and shares are approximate.", "A shell's centre is the mean energy of the middle 80% of its filled states, over all its element's atoms, and its marks are the means around their 10% and 90% points. Its count includes its share of the bonds, so a formally empty shell has one too.", "What a shell has below the lowest energy that is counted, as in the 2s bands of N, O and F, is left out, so its count can be short.", "Energies are from the valence-band top, and states are counted down to −12 eV, or −17 for Rb 4p, Tl 6s and Bi 6s. A shell may have gaps between its marks, so its centre is a mean and needn't be a level. Weight in a distant band can pull a mark far out, and the centre too.", "The shares of the highest filled and the lowest empty state are means over any states that are degenerate with them. Those within 0.3 eV can differ, since a flatter band nearby can outweigh that state.", "The rest of the states lies in shells that aren't named, such as most elements' outer s, or in no orbital, as between the atoms. Most metals' empty p shells aren't projected on, so their neighbours' counts and shares take in part of that weight.", "These states are calculated without spin–orbit coupling, which would split Bi 6p, Rb 4p and Tl 6p.", "The remaining notes are on the crystal's structure and ground state.", "The gap in r²SCAN is typically 20 to 30% too narrow, by our tests.", "With spin–orbit coupling a gap in r²SCAN is usually too narrow, so it needn't be nearer the real one than the gap without."], "structure": {"cell": {"a": 6.407, "c": 8.413}, "sites": [["Rb", "2a", 0, 0, 0], ["Rb", "2c", 0, 0.5, 0.25], ["Tl", "2b", 0, 0, 0.5], ["Bi", "2d", 0, 0.5, 0.75], ["O", "8g", 0.1649, 0.2491, 0.6218]], "relaxed_in": "r²SCAN", "starting_structure": "a calculated one from the Alexandria database"}, "values": {"filled_shells": {"Rb 4p": {"electrons_per_atom": 5.9, "centre_eV": -11.02, "lower_mark_eV": -11.4, "upper_mark_eV": -10.8}, "Tl 6s": {"electrons_per_atom": 0.9, "centre_eV": -6.21, "lower_mark_eV": -6.8, "upper_mark_eV": -4.2}, "Tl 6p": {"electrons_per_atom": 0.9, "centre_eV": -3.49, "lower_mark_eV": -7.4, "upper_mark_eV": -2.0}, "Bi 6s": {"electrons_per_atom": 1.6, "centre_eV": -8.86, "lower_mark_eV": -11.4, "upper_mark_eV": -0.6}, "Bi 6p": {"electrons_per_atom": 1.4, "centre_eV": -3.98, "lower_mark_eV": -5.8, "upper_mark_eV": -3.1}, "O 2p": {"electrons_per_atom": 5.0, "centre_eV": -2.83, "lower_mark_eV": -5.6, "upper_mark_eV": -1.5}}, "shares_within_0.3_eV_of_the_valence_band_top_percent": {"O 2p": 73, "Bi 6s": 17, "Tl 6p": 3, "Tl 6s": 1, "the rest": 5}, "shares_within_0.3_eV_of_the_conduction_band_bottom_percent": {"O 2p": 36, "Tl 6s": 33, "Bi 6p": 16, "Bi 6s": 1, "Tl 6p": 1, "the rest": 13}, "shares_of_the_highest_filled_state_percent": {"O 2p": 75, "Bi 6s": 18, "Tl 6p": 2, "the rest": 5}, "shares_of_the_lowest_empty_state_percent": {"Tl 6s": 37, "O 2p": 33, "Bi 6p": 19, "the rest": 11}}, "ground_state": {"method": "r²SCAN", "program": "our DFT code", "energy_above_hull_meV_per_atom": 99, "magnetic_order": "none"}, "notes_on_the_results": {"notes": ["The highest energy at which Rb 4p holds most of the states is −10.67 eV, and the next band begins 0.55 eV above that."]}, "run_times": {"this_property": ["Our DFT code, r²SCAN single point with density of states (8 atoms, 6×6×6 k-mesh, 12×12×12 k-mesh for the density of states): 12 s on 16 vCPUs (AMD EPYC)."]}}